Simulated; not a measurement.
{"formula": "La3IrAu", "space_group": "P-1", "property": "orbital make-up of the electronic states", "method": {"name": "r²SCAN, with Löwdin's projections of the states", "program": "our DFT code", "known_error": "In our tests on 61 crystals, our DFT code and VASP agreed within 0.05 eV on a centre and 1 point on a share nine times in ten, but another choice of orbitals often changes a share by 10 to 60% of itself, and typically moves a centre by 0.1 eV, or by 0.3 for an early metal's d and 0.7 for a metal's p."}, "notes": ["Our DFT code projects the states on free atoms' orbitals, made orthogonal by Löwdin's method, and our own script averages over energy, so counts and shares are approximate.", "A shell's centre is the mean energy of the middle 80% of its filled states, over all its element's atoms, and its marks are the means around their 10% and 90% points. Its count includes its share of the bonds, so a formally empty shell has one too.", "Energies are from the Fermi level, and states are counted down to −12 eV, or −17 for La 5d. A shell may have gaps between its marks, so its centre is a mean and needn't be a level. Weight in a distant band can pull a mark far out, and the centre too.", "Densities of states are of both spins, and are converged to about 5%, except beside narrow peaks and in dips. Those at the Fermi level are averaged over about 0.1 eV, so beside a steep edge they take in its tail.", "The rest of the states lies in shells that aren't named, such as most elements' outer s, or in no orbital, as between the atoms. Most metals' empty p shells aren't projected on, so their neighbours' counts and shares take in part of that weight.", "The d shell of La is wide enough to take in part of the neighbours' states, so its weight in the filled states and at the Fermi level can be too high.", "The f shell of La is empty in the free atom, so its count is mixed in from other states, and its weight in the filled states and at the Fermi level depends much on the projection.", "These states are calculated without spin–orbit coupling, which would split Au 5d and Ir 5d."], "caution": "The crystal's structure or ground state is in some doubt; see the notes after the results.", "values": {"filled_shells": {"La 5d": {"electrons_per_atom": 2.2, "centre_eV": -2.06, "lower_mark_eV": -4.6, "upper_mark_eV": -0.3}, "La 4f": {"electrons_per_atom": 0.2, "centre_eV": -2.11, "lower_mark_eV": -4.3, "upper_mark_eV": -0.2}, "Ir 5d": {"electrons_per_atom": 7.9, "centre_eV": -2.79, "lower_mark_eV": -3.5, "upper_mark_eV": -2.1}, "Au 5d": {"electrons_per_atom": 9.6, "centre_eV": -4.87, "lower_mark_eV": -5.1, "upper_mark_eV": -4.4}}, "states_at_the_fermi_level_per_eV_per_atom": 0.73, "mean_states_per_eV_per_atom_in_ranges_from_the_fermi_level": {"−1.5 to 0 eV": 0.66, "−0.3 to 0 eV": 0.71, "0 to 0.3 eV": 0.85, "0 to 1.5 eV": 1.22}, "shares_at_the_fermi_level_percent": {"La 5d": 67, "La 4f": 8, "Ir 5d": 4, "Au 5d": 2, "the rest": 19}, "states_at_the_fermi_level_per_eV_per_atom_of_its_element": {"La 5d": 0.81, "La 4f": 0.092, "Ir 5d": 0.16, "Au 5d": 0.059}}, "structure": {"cell": {"a": 5.771, "b": 7.368, "c": 7.97, "alpha": 69.98, "beta": 79.53, "gamma": 68.02}, "sites": [["La", "2i", 0.0436, 0.1196, 0.167], ["La", "2i", 0.357, 0.2091, 0.6878], ["La", "2i", 0.3625, 0.4563, 0.2269], ["Ir", "2i", 0.4179, 0.8312, 0.9754], ["Au", "2i", 0.1368, 0.6963, 0.5182]], "relaxed_in": "r²SCAN", "starting_structure": "a calculated one from the Alexandria database"}, "ground_state": {"method": "r²SCAN", "program": "our DFT code", "energy_above_hull_meV_per_atom": 61, "magnetic_order": "none"}, "notes_on_the_results": {"notes": ["Within 1.5 eV of the Fermi level the density of states, per eV and atom and averaged over about 0.1 eV, is highest (1.86) at the upper end of that range. Within 1.5 eV of the Fermi level it is lowest (0.16) at the lower end of that range.", "The remaining notes are on the crystal's structure and ground state.", "Another structure of this formula, one built by analogy with a form of La₃IrSb, in space group Pnma, lies 53 meV per atom below the crystal."]}, "run_times": {"this_property": ["Our DFT code, r²SCAN single point with density of states (10 atoms, 210 k-points, 1,080-point k-mesh for the density of states): 3.4 min on 16 vCPUs (Intel Xeon)."]}}